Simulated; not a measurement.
{"formula": "AlAsO4", "space_group": "P3_121", "property": "relaxed structure and formation energy", "method": {"name": "r²SCAN", "program": "dft", "known_error": "On oxides and halides in our tests, it missed measured formation enthalpies by 0.07 eV per atom and volumes by 1% on average. Its competing phases and elements may have used one too. Put on one zero, their energies agreed within 0.13 meV per atom in nine of ten, but about one magnetic run in fifty ended in another state."}, "notes": ["A learned potential took the relaxation's first steps, and DFT finished it. No distortion of lower symmetry was looked for, except any that an order of spins or orbitals brings, so the crystal may be unstable against one.", "The hull is built from a list of measured and predicted phases of these elements, in the same method. Most of those were relaxed by a learned potential and then loosely by DFT, which in a few left the potential's cell as it was.", "A label such as O1 counts that element's sites, in the structure's order.", "The formation energy is relative to fcc Al, black As (not its usual form) and O₂ molecules.", "The gap in r²SCAN is typically 20 to 30% too narrow, by our tests."], "structure": {"cell": {"a": 5.039, "c": 11.272}, "sites": [["Al", "3a", 0.458, 0, "1/3"], ["As", "3b", 0.456, 0, "5/6"], ["O", "6c", 0.1094, 0.7024, 0.2807], ["O", "6c", 0.1185, 0.7143, 0.7864]], "relaxed_in": "r²SCAN", "before_relaxation": {"source": "a measured one from the Crystallography Open Database", "space_group": "P3_121", "cell": {"a": 5.03, "c": 11.234}, "sites": [["Al", "3a", 0.4584, 0, "1/3"], ["As", "3b", 0.4576, 0, "5/6"], ["O", "6c", 0.11, 0.704, 0.2803], ["O", "6c", 0.117, 0.716, 0.7864]]}}, "values": {"formation_energy_eV_per_atom": -2.175, "energy_above_hull_meV_per_atom": 0, "cohesive_energy_eV_per_atom": 5.15, "band_gap_eV": 5.02, "gap_is_direct": false, "least_direct_gap_eV": 5.08, "density_g_per_cm3": 3.33, "volume_Å3_per_atom": 13.77, "magnetic_order": "none", "dimensions_of_bonding": 3, "is_polar": false, "nearest_neighbours_Å": {"As–O": 1.67, "Al–O": 1.75}, "neighbours": {"Al": "4 O at 1.75 Å [AlO₄ tetrahedron]", "As": "4 O (2 at 1.67 and 2 at 1.68 Å) [AsO₄ tetrahedron]", "O1": "1 As at 1.68 Å and 1 Al at 1.75 Å (As–O–Al 135°)", "O2": "1 As at 1.67 Å and 1 Al at 1.75 Å (As–O–Al 135°)"}, "lowest_mixture_of_other_formulas": [{"formula": "As2O5", "space_group": "P2_12_12_1", "share_of_atoms": 0.583, "formation_energy_eV_per_atom": -1.209, "structure_is_from": "the Materials Project"}, {"formula": "Al2O3", "space_group": "R-3c", "share_of_atoms": 0.417, "formation_energy_eV_per_atom": -3.308, "structure_is_from": "the Materials Project"}], "energy_above_that_mixture_meV_per_atom": -91}, "measured": ["Measured at an unlisted temperature: a = 5.030 Å and c = 11.234 Å (Zeitschrift für Kristallographie 194, 291, 1991; COD 9008401). The relaxed volume is 0.7% larger. In the measured cell, the relaxed fractional coordinates put every atom within 0.02 Å of its measured place.", "The measured pressure of the first change of structure is about 9 GPa, to a crystalline phase with some cations six-coordinated, at room temperature, by x-ray absorption, on a powder (Badro et al., arXiv:cond-mat/9707182, 1997).", "Measured: density 3.25 g/cm³.", "Measured: density 3.25 g/cm³ (trigonal, 298 K).", "Measured: density 3.359 g/cm³ (trigonal).", "Measured: formation enthalpy -1431.1 kJ/mol (298.15 K).", "Measured: volume 13.66 Å³/atom (diffraction).", "Measured: volume 13.68 Å³/atom (diffraction)."], "notes_on_the_results": {"notes": ["Through its 4 O, Al shares corners with 4 As. Through its 4 O, As shares corners with 4 Al.", "Another structure of this formula, one built by analogy with a form of AlSbO₄, in space group Cmmm, lies 10 meV per atom above the crystal.", "The relaxed crystal is itself among the listed phases, one from the Materials Project, and the Materials Project or the COD lists a sample in its space group.", "No moments survive from a start with parallel spins.", "The band gap is indirect, from K to Γ. The least direct gap lies at Γ."]}, "run_times": {"relaxation_and_ground_state": ["r²SCAN single point, 2 runs (18 atoms): 14 s (50 k-points, spin-polarised) and 18 s (243 k-points) on 4 vCPUs (AMD EPYC).", "r²SCAN relaxation (18 atoms, 50 k-points, 4 steps): 11 s on 4 vCPUs (AMD EPYC).", "r²SCAN single point with band energies (18 atoms, 50 k-points, bands at 52 k-points): 14 s on 16 vCPUs (AMD EPYC).", "r²SCAN single point with band energies (18 atoms, 50 k-points, bands at 17 k-points): 11 s on 4 vCPUs (AMD EPYC).", "Together these used 7.3 vCPU-minutes."]}}